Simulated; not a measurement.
{"formula": "Os3Sn7", "space_group": "Im-3m", "property": "optical response and colour of a metal", "method": {"name": "r²SCAN", "program": "dft", "known_error": "In our tests on 21 metals, its reflectance near 633 nm missed the measured one by 4 percentage points in the median, but by 19 to 28 in copper, TiN and AuAl₂, and in an earlier test by 38 in VN."}, "notes": ["The spectrum is that of independent particles, without local fields or spin–orbit coupling. The free electrons' damping isn't calculated, but taken as 0.1 eV. The transitions between bands are smeared by 0.1 eV, and their lifetimes, which would smooth peaks and dips, are left out.", "A reflectance is a flat surface's at normal incidence, and the colour is that of its mirror reflection in daylight. They and ε are means over polarisations. The film is free-standing and has that mean ε, and the sunlight is AM1.5G. The sphere is far smaller than the wavelength, and a value for a range is a mean over photon energy.", "The lowest plasmon is taken as the first energy at which ε₁ rises through zero with an ε₂ under 2, or under 5 if that zero is sharp. The strongest peak of energy loss can lie far higher. Over 8 eV ε₁ often grazes zero, so the plasmon can be many eV wide, and another zero could have counted. Its energy hasn't been tested against measurement.", "The remaining notes are on the crystal's structure and ground state.", "The measured crystal that matches it was made under high pressure, and may be only metastable at normal pressure.", "r²SCAN puts grey tin, the reference for Sn, about 0.1 eV per atom too far below white tin, the metal (against the real difference in Mehl et al., arXiv:2010.07168). So a metal's formation energy can be about 0.1 eV too high for each Sn atom, as our fit to measured intermetallics also finds, with a wide scatter. That changes its energy above the hull only where elemental Sn is a competing phase."], "structure": {"cell": {"a": 9.43}, "sites": [["Os", "12e", 0.3439, 0, 0], ["Sn", "12d", 0.25, 0, 0.5], ["Sn", "16f", 0.1605, 0.1605, 0.1605]], "relaxed_in": "r²SCAN", "starting_structure": "a measured one from the Crystallography Open Database"}, "values": {"unscreened_plasma_energy_of_free_electrons_eV": 2.58, "lowest_plasmon_eV": 16.95, "interband_onset_eV": null, "reflectance_percent": {"450 nm": 48, "550 nm": 37, "633 nm": 34, "650 nm": 35}, "permittivity_at_633_nm": {"ε1": 8.0, "ε2": 8.6}, "interband_ε2": {"0.5 eV": 58, "0.75 eV": 39, "1 eV": 32, "1.25 eV": 17, "1.5 eV": 8.8, "2 eV": 8.1, "3 eV": 23, "5 eV": 21}, "colour_CIELAB": {"L*": 68, "a*": 0, "b*": -12, "C*": 12}, "sunlight_absorbed_by_an_opaque_piece_percent": 52, "daylight_through_a_10_nm_film_percent": 39, "absorption_of_a_small_sphere_in_water_um2_per_um3": {"400 to 700 nm": 7.5, "700 to 1350 nm": 8.4}, "mean_interband_ε2_from_800_to_2500_nm": 29}, "ground_state": {"method": "r²SCAN", "program": "dft", "energy_above_hull_meV_per_atom": 52, "magnetic_order": "none"}, "notes_on_the_results": {"notes": ["The mean ε₁ first rises through zero at 1.46 eV, but with an ε₂ of 9.6 that is too damped to count as a plasmon. The lowest zero that is sharp, or has little loss, is the plasmon at 16.95 eV.", "Up to 8 eV, the mean ε₂ of the transitions between bands has local peaks of 23 at 3.0 eV and 21 at 5.0 eV. It is already over 1 at 0.3 eV, the lowest energy that is looked at, so no onset is given. A clear window, in which it stays under 1 just above the plasmon, is looked for only where the plasmon lies under 5 eV.", "Between 0.5 and 5 eV, a small sphere of it in water absorbs with its most prominent peak at 1.44 eV, where its cross-section for each volume is 15 μm² per μm³ and ε is −0.74 + 9.9i. By 5 eV that cross-section has risen further, to 24. The sphere's plasmon needs ε₁ near −3.5 and a small ε₂."]}, "run_times": {"this_property": ["r²SCAN single point with independent-particle optics (20 atoms, 6×6×6 k-mesh, 298 bands, k·p interpolation between the k-points): 3.2 min on 4 vCPUs (AMD EPYC)."]}}